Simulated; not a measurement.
{"formula": "WS2", "space_group": "R3m", "property": "point defect", "of": {"defect": "Mo on W's site"}, "method": {"name": "HSE06 supercell at one k-point, with the atoms held where r²SCAN+rVV10 left them after a search in PBEsol, and corrected for its size", "program": "VASP 6.6.1, with our DFT code for the band gap and the permittivities, and pydefect 0.10.1 for the correction", "known_error": "This sort of defect wasn't checked systematically, but donors' levels deeper than 0.1 eV were 0.3 eV from measured ones on average, and anion vacancies' 0.5 eV."}, "notes": ["Charges from +2 to 0 were calculated, in a supercell of 48 atoms whose images lie 9.6 Å apart. There, at one mean-value k-point, away from Γ, VASP relaxed eight defect structures with PBEsol, and then, with r²SCAN+rVV10, the best at each charge that the defect held. A relaxation stops, often at its first step in the second functional, once it is predicted to gain under 4 meV more in the first or 8 meV in the second, and that gain is counted. One that runs out of steps may have up to 50 meV left. The size correction (after Kumagai and Oba) uses a static permittivity of 5.5 to 13.4 by axis.", "Only the nearest neighbours are listed, so longer bonds may be left out.", "The remaining notes are on the crystal's structure and ground state.", "The gap in r²SCAN+rVV10 is typically 20 to 30% too narrow, by our tests.", "With spin–orbit coupling a gap in r²SCAN+rVV10 is usually too narrow, so it needn't be nearer the real one than the gap without."], "caution": "Some of these results are doubtful; see the notes after them.", "structure": {"cell": {"a": 3.172, "c": 18.714}, "sites": [["W", "3a", 0, 0, 0], ["S", "3a", 0, 0, 0.2499], ["S", "3a", 0, 0, 0.4168]], "relaxed_in": "r²SCAN+rVV10", "starting_structure": "a measured one from the Crystallography Open Database"}, "values": {"host_band_gap_eV": 1.61, "stable_charges": [0], "further_charges_may_be_stable": true, "transition_levels": []}, "ground_state": {"method": "r²SCAN+rVV10", "program": "our DFT code", "energy_above_hull_meV_per_atom": 0, "magnetic_order": "none"}, "notes_on_the_results": {"notes": ["VASP then ran HSE06 on one of the defect's structures and on the perfect cell, with the atoms held. Those are the states that were stable in r²SCAN or might become so, and the hybrid hasn't tested any other charge. The valence-band top is the perfect cell's highest level, moved by r²SCAN's step from its k-point to the true top, and the gap of 1.6 eV is HSE06's by our DFT code. These values leave out spin–orbit coupling, which narrows the ground state's gap by 0.13 eV.", "The defect is neutral at every Fermi level, with no level found in the gap. No positive state was found to be stable in the gap. No negative state was found to be stable in the gap.", "Counting from the valence-band top, the study from r²SCAN+rVV10's energies, in the same gap, has no level in the gap.", "At a charge of 0, it has 6 S at 2.40 Å, where W had 6 S at 2.41 Å.", "Where Mo has a partly filled d or f shell, its levels are less sure, since its structures and spins are r²SCAN's, and a hybrid too can misplace such a shell. No run was made at a negative charge, since the search stops where PBEsol shows no level of the defect's own for more electrons, so such a state isn't ruled out."]}, "run_times": {"this_property": ["Our DFT code, r²SCAN single point, 2 runs (3 atoms): 2 s (196 k-points) and 3 s (722 k-points) on 4 vCPUs (AMD EPYC).", "Our DFT code, r²SCAN single point with band energies, 3 runs (3 atoms): from 3 s (196 k-points, bands at 37 k-points) to 4 s (196 k-points, bands at 151 k-points) on 4 vCPUs (AMD EPYC), summing to 10 s.", "Our DFT code, HSE06 single point with band energies (3 atoms, 432 k-points, bands at 2 k-points): 15 s on 16 vCPUs (AMD EPYC).", "Our DFT code, r²SCAN DFPT Γ-point phonons, permittivity and Born charges with their ground state (3 atoms, 338 k-points, further k-points of its own for the field's response): 11 s on 4 vCPUs (AMD EPYC).", "pydefect, finite-size charge corrections, 3 runs: 2 s each on 4 vCPUs (AMD EPYC), summing to 6 s.", "Its runs, timed or not, include those on the perfect crystal, and the semilocal search for the defect's structures."]}}